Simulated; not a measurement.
{"formula": "GaAl2N3", "space_group": "Cm", "property": "spontaneous polarisation and its reversal", "method": {"name": "r²SCAN, by the Berry phase along a path from a relaxed non-polar structure, at 0 K", "program": "The DFT code, with our own scripts for that structure, the path, the branch and the barrier", "known_error": "No measurement tests this route's polarisation, but those of 22 ferroelectric phases were typically 28% from the measured ones in our tests."}, "notes": ["The polarisation by this route is the change from the reference, a non-polar structure halfway to the reversed crystal, on the one branch that the Berry phase follows over 8 points of a path from there to the crystal, which are interpolated and not relaxed. It is the charge that this route carries, and one that moves other atoms, or turns whole molecules, can give another size or the opposite sign.", "The components add as vectors along the cell's oblique axes, and so aren't projections.", "The reference was relaxed with its symmetry held, and is given with its own axes, origin and order of sites.", "The ideal field comes from the path's steepest slope of the energy against the polarisation, with the whole crystal turning over at once. Real crystals switch at far lower fields, by moving the walls between domains, if they don't break down first.", "The remaining notes are on the crystal's structure and ground state.", "The gap in r²SCAN is typically 20 to 30% too narrow, by our tests."], "caution": "Some of these results are doubtful; see the notes after them.", "values": {"spontaneous_polarisation_μC_per_cm2": null, "switching_barrier_upper_bound_meV_per_atom": 422, "polar_well_depth_upper_bound_meV_per_atom": 294, "ideal_switching_field_upper_bound_MV_per_cm": 167, "polarisation_by_this_route_μC_per_cm2": 135, "its_components_along_the_axes_μC_per_cm2": {"a": 102, "c": -65.9}, "quanta_between_branches_μC_per_cm2": {"a": 143, "c": 92.2}, "shifts_along_the_polarisation_Å": {"Ga1": 0.63, "Ga2": 0.61, "Al1": 0.62, "Al2": 0.59, "Al3": 0.61, "Al4": 0.6, "N1": 0.04, "N2": -0.01, "N3": 0.01, "N4": -0.03, "N5": 0.03, "N6": -0.04}, "reference_band_gap_eV": 2.75, "reference_energy_above_the_crystal_meV_per_atom": 294, "reference_structure": {"space_group": "P2/m", "cell": {"a": 5.025, "b": 2.9, "c": 7.106, "beta": 90.03}, "sites": [["Ga", "2m", 0.3331, 0, 0.331], ["Al", "1a", 0, 0, 0], ["Al", "1e", 0.5, 0.5, 0], ["Al", "2n", 0.1662, 0.5, 0.6676], ["N", "1c", 0, 0, 0.5], ["N", "1h", 0.5, 0.5, 0.5], ["N", "2m", 0.3284, 0, 0.836], ["N", "2n", 0.162, 0.5, 0.161]]}}, "structure": {"cell": {"a": 11.475, "b": 3.131, "c": 7.413, "beta": 104.81}, "sites": [["Ga", "2a", 0, 0, 0], ["Ga", "2a", 0.3325, 0, 0.6641], ["Al", "2a", 0.0556, 0, 0.6086], ["Al", "2a", 0.3866, 0, 0.2773], ["Al", "2a", 0.6655, 0, 0.3324], ["Al", "2a", 0.7208, 0, 0.945], ["N", "2a", 0.1282, 0, 0.8691], ["N", "2a", 0.1784, 0, 0.4784], ["N", "2a", 0.4621, 0, 0.5367], ["N", "2a", 0.5144, 0, 0.1574], ["N", "2a", 0.7913, 0, 0.2067], ["N", "2a", 0.8451, 0, 0.8202]], "relaxed_in": "r²SCAN", "starting_structure": "a calculated one from the Materials Project"}, "ground_state": {"method": "r²SCAN", "program": "dft", "energy_above_hull_meV_per_atom": 6, "magnetic_order": "none"}, "notes_on_the_results": {"notes": ["The polarisation is given as this route's and not as the crystal's, since a path with a barrier of over 300 meV per atom doesn't show that a field could reverse the crystal.", "The shifts of the crystal's sites run from the reference to the crystal, and are measured from the mean of the N atoms. The largest shift in any direction is 0.77 Å, of Ga.", "The path has a hump, 53% of the way from the crystal to the reference. It may be far smaller or absent on a better path, and another route could be easier. Without the hump, the barrier would be the reference's own height.", "The path has a gap at every point that was calculated.", "Another reference, in space group C2/m, lies 295 meV per atom above the crystal. Its unrelaxed path's barrier is 422 meV per atom. It gives the same polarisation."]}, "run_times": {"this_property": ["The learned potential PET-OMat, screening of polarisation-switching paths (12 atoms, 2 paths): 11 s on 4 vCPUs (AMD EPYC).", "r²SCAN relaxation, 2 runs (12 atoms): 10 s (96 k-points, 4 steps) and 41 s (84 k-points, 16 steps) on 16 vCPUs (Intel Xeon).", "r²SCAN relaxation, 2 runs (12 atoms): 13 s (100 k-points, 7 steps) and 42 s (81 k-points, 16 steps) on 4 vCPUs (AMD EPYC).", "r²SCAN single point, 2 runs (12 atoms): 7 s (360 k-points) and 7 s (420 k-points) on 4 vCPUs (AMD EPYC).", "r²SCAN single point with band energies, 5 runs (12 atoms): from 3 s (96 k-points, bands at 15 k-points) to 6 s (100 k-points, bands at 154 k-points) on 4 vCPUs (AMD EPYC), summing to 23 s.", "r²SCAN single point with Berry-phase polarisation, 8 runs (12 atoms, 500 k-points): 8 to 41 s each on 16 vCPUs, summing to 3.4 min.", "r²SCAN single point with Berry-phase polarisation, 7 runs (12 atoms, 320 k-points): 15 to 22 s each on 4 vCPUs (AMD EPYC), summing to 2.3 min.", "Together these used 84 vCPU-minutes."]}}